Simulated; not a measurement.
{"film": "fluorosilicate glass (SiOF) with 7% F", "guest": "Fe", "charge": "+1", "method": "Plane-wave PAW DFT in our DFT code, at Γ, in fixed periodic cells with one added atom of the guest. Many starts were proposed by a learned potential, and r²SCAN found every structure here, with a cutoff of 330 eV, coarse grids and a held total spin. Energies are single points at those structures, with a free spin and the program's search for lower electronic states, in r²SCAN, r²SCAN+rVV10 and PBEsol at 570 eV, and in HSE06 and DD-PBE0 at 510 eV. (The cutoffs are smooth, and the program's warnings quote their upper ends, 10% higher.) Another method may prefer another site, spin or path than r²SCAN's. DD-PBE0 is PBE0 with 1/ε∞ of exact exchange, here 0.48. A full shell with a wide gap was tested for a magnetic state only in r²SCAN. There is no spin–orbit coupling, and no thermal or zero-point term. A cell's highest filled and lowest empty Kohn–Sham levels are given where they lie at the guest, shifted for its images, which can put them outside the gap.", "cells": "The film is modelled by 5 periodic cells, with no surface, which were chosen from 12 for a low energy and a wide gap. Each was built from chosen groups, with no dangling bond, by Wooten, Winer and Weaire's bond switching on our own rough springs, at a chosen 2.1 g/cm³, so its chemistry is assumed, and a deposited film has more defects. The learned potential PET-MAD-S 1.6 then relaxed each, with or without a brief anneal, and kept whichever of 50 or more local disturbances lowered it, and r²SCAN+rVV10 relaxed it to zero stress. This record uses 3 of them.", "check_against_measurements": "This film and charge haven't been checked. In the method's main check, which it missed, singly charged ions' barriers in SiO₂ and As₂Se₃ were about a quarter too low. Six looser comparisons were from 56% too low to 31% too high, and four disputed or doubtful measurements were missed by factors of 2 to 9.", "known_errors": "Cells' barriers scatter by a median 21% of their mean. A missed chain leaves a barrier too high, and a missed site too low. Searched twice as hard from another seed, 11 barriers under 2.8 eV moved by a mean of 7% (37% at worst). Higher ones are usually too high: 11 moved by a mean of 12% (39% at worst), mostly downwards. The RPA, at r²SCAN's structures, differed from 113 full shells' barriers by a mean of 4%, and VASP's r²SCAN from 14 barriers by 1%. In cells four times as large, 9 barriers at charge +1 moved by a mean of 1.4%, and 3 other saddles weren't found again. Real films have rarer and deeper traps, and other defects, than a few small cells do.", "film_alone": {"atoms_in_a_cell": {"Si": 36, "F": 8, "O": 68}, "density_g_per_cm3": 2.2, "r²SCAN_permittivity_at_Γ_as_a_median_of_three_cells": {"static": 3.58, "optical": 2.07}, "gap_at_Γ_eV": {"r²SCAN": 6.57, "r²SCAN+rVV10": 6.45, "PBEsol": 5.86, "HSE06": 7.68, "DD-PBE0": 10.86}}, "definitions": "A cell's barrier is the highest top on the lowest chain of hops found that takes the guest from its lowest site to a site at least 10 Å away, and counts from the lowest site. The search, in r²SCAN, pulled the guest from the low sites in many directions, ran elastic bands between some of them, converged the saddles that mattered, and relaxed to both sides of each. The other methods were run only at the first site and r²SCAN's one or two highest tops, so they can miss their own highest. It's that atom's own barrier, with no field and no other defect. The charge is the whole cell's, and the barrier has no correction for its images. The film's strain energy is that of its atoms as they stand, with the guest taken away, over the untouched film. Its lasting change compares the last site with the first, each emptied and relaxed. Two of the film's atoms count as bonded up to 0.33 Å over their covalent radii's sum, unless both are Si, Ge, B or P and they share two or more N, O or C neighbours. A bond is listed as broken or made only if their distance also changes by over 0.5 Å, and a metal's contacts with metals, Si or Ge aren't listed.", "this_charge's_mean_energy_over_the_stablest_at_mid-gap_eV": {"r²SCAN": 0.0, "HSE06": 0.0}, "mean_barrier_eV": {"r²SCAN": 0.57, "r²SCAN+rVV10": 0.57, "PBEsol": 0.51, "HSE06": 0.55, "DD-PBE0": 0.5}, "methods_spread_percent_of_r²SCAN's": 12, "methods_agree_on_the_cells'_order": false, "rates": {"about": "log₁₀ of the rate a second of such a move, from each method's mean barrier, with an assumed prefactor of 10¹³ a second, no field, and the film and the charge unchanged. An error of 0.2 eV is 1.5 powers of ten at 400 °C.", "100 °C": {"r²SCAN": 5.3, "r²SCAN+rVV10": 5.3, "PBEsol": 6.1, "HSE06": 5.6, "DD-PBE0": 6.2, "r²SCAN's_slowest_and_fastest_cells": [3.8, 6.3]}, "400 °C": {"r²SCAN": 8.7, "r²SCAN+rVV10": 8.7, "PBEsol": 9.2, "HSE06": 8.9, "DD-PBE0": 9.3, "r²SCAN's_slowest_and_fastest_cells": [7.9, 9.3]}}, "by_cell": {"cell 1": {"search": "110 pulls and 26 bands met 50 sites and 10 converged saddles, in 3,945 force calls, until nothing was left to try.", "barrier_eV": {"r²SCAN": 0.68, "r²SCAN+rVV10": 0.69, "PBEsol": 0.63, "HSE06": 0.6, "DD-PBE0": 0.57}, "r²SCAN": {"lowest_site": {"film's_bonds_changed": "none", "neighbours_Å": "O 1.92, O 1.93", "guest's_Bader_charge_e": 0.82, "cell's_moment_μB": 3.0, "guest's_Hirshfeld_moment_μB": 2.94, "highest_filled_level": {"over_the_film's_valence_edge_eV": 2.39, "share_on_the_guest": 0.83}, "lowest_empty_level": {"over_the_film's_valence_edge_eV": 4.53, "share_on_the_guest": 0.89}, "film's_strain_energy_eV": 0.62, "atoms_within_3.6_Å_of_the_guest_xyz": "O 1.20 -0.53 1.39; O -1.33 -0.02 -1.40; Si -2.29 -1.39 -1.30; O 1.91 1.99 1.32; Si 1.63 -2.18 1.41; Si 2.05 0.68 2.23; Si -1.33 1.23 -2.55; O -1.31 -2.63 -1.10; O -0.55 2.47 -1.90; O 0.48 -3.04 0.73; F -3.20 -1.17 -0.04"}, "highest_top": {"distance_from_the_lowest_site_Å": 2.0, "film's_bonds_changed_since_then": "none", "neighbours_Å": "O 2.17, O 2.36, O 2.48, O 2.50, Si 2.61", "guest's_Bader_charge_e": 0.86, "cell's_moment_μB": 3.0, "guest's_Hirshfeld_moment_μB": 2.9, "highest_filled_level": {"over_the_film's_valence_edge_eV": 3.28, "share_on_the_guest": 0.94}, "lowest_empty_level": {"over_the_film's_valence_edge_eV": 4.7, "share_on_the_guest": 0.42}, "film's_strain_energy_eV": 0.58, "atoms_within_3.6_Å_of_the_guest_xyz": "O -0.49 -0.38 2.08; O 0.05 1.28 -1.98; O 2.14 0.00 -1.26; O 1.42 2.06 0.08; Si 1.57 1.51 -1.44; O 1.20 -2.15 1.35; Si -0.14 -2.01 2.25; O -2.98 0.05 -0.54; Si 0.23 0.77 3.08; O 0.12 2.18 2.33; O -0.18 -0.97 -3.10; Si -0.71 0.54 -3.23; Si 0.74 3.10 1.15; O -1.27 -2.92 1.60; O -2.28 2.58 -1.01"}, "hops": [{"top_eV": 0.68, "neighbours_at_the_top_Å": "O 2.17, O 2.36, O 2.48, O 2.50, Si 2.61", "next_site_eV": 0.46, "neighbours_there_Å": "O 2.17, O 2.18, O 2.20, O 2.20", "guest_moves_Å": 2.6, "film's_largest_move_Å": 0.5}, {"top_eV": 0.53, "neighbours_at_the_top_Å": "O 2.07, O 2.13, O 2.37", "next_site_eV": 0.23, "neighbours_there_Å": "O 2.12, O 2.16, O 2.26", "guest_moves_Å": 1.6, "film's_largest_move_Å": 0.5, "lesser_sites_passed": 1}, {"top_eV": 0.39, "neighbours_at_the_top_Å": "O 2.10, O 2.19, O 2.19", "next_site_eV": 0.12, "neighbours_there_Å": "O 2.09, O 2.11, O 2.19, O 2.19", "guest_moves_Å": 2.2, "film's_largest_move_Å": 0.3}, {"top_eV": 0.31, "neighbours_at_the_top_Å": "O 2.16, F 2.18, O 2.31, O 2.44", "next_site_eV": 0.0, "neighbours_there_Å": "O 2.02, O 2.08, O 2.32", "guest_moves_Å": 3.5, "film's_largest_move_Å": 0.3, "lesser_sites_passed": 1}, {"top_eV": 0.57, "neighbours_at_the_top_Å": "F 2.13, O 2.21, O 2.31, O 2.38, F 2.39", "next_site_eV": 0.06, "neighbours_there_Å": "O 2.06, O 2.20, O 2.21, F 2.37, O 2.49", "guest_moves_Å": 3.9, "film's_largest_move_Å": 0.2}], "film's_bonds_changed_at_the_end": "none", "lasting_change_in_the_film_eV": 0.0}}, "cell 2": {"search": "325 pulls and 15 bands met 78 sites and 24 converged saddles, in 7,746 force calls, of which the last 3,903 gained little or nothing.", "barrier_eV": {"r²SCAN": 0.54, "r²SCAN+rVV10": 0.54, "PBEsol": 0.52, "HSE06": 0.52, "DD-PBE0": 0.4}, "r²SCAN": {"lowest_site": {"film's_bonds_changed": "none", "neighbours_Å": "O 1.95, O 1.96", "guest's_Bader_charge_e": 0.83, "cell's_moment_μB": 3.0, "guest's_Hirshfeld_moment_μB": 2.95, "highest_filled_level": {"over_the_film's_valence_edge_eV": 2.6, "share_on_the_guest": 0.85}, "lowest_empty_level": {"over_the_film's_valence_edge_eV": 4.66, "share_on_the_guest": 0.89}, "film's_strain_energy_eV": 0.62, "atoms_within_3.6_Å_of_the_guest_xyz": "O -0.21 -0.05 1.94; O -0.30 0.10 -1.94; O -2.39 -1.26 1.05; Si -1.90 -0.24 2.18; O -0.11 -2.51 -1.65; Si -0.20 -1.36 -2.77; Si -0.85 1.57 -2.58; Si 0.97 0.09 3.15; O 0.02 2.72 -1.86; O 2.30 -0.65 2.64"}, "highest_top": {"distance_from_the_lowest_site_Å": 7.9, "film's_bonds_changed_since_then": "none", "neighbours_Å": "O 2.16, F 2.18, F 2.19, O 2.33", "guest's_Bader_charge_e": 0.9, "cell's_moment_μB": 3.0, "guest's_Hirshfeld_moment_μB": 2.89, "highest_filled_level": {"over_the_film's_valence_edge_eV": 3.58, "share_on_the_guest": 0.91}, "lowest_empty_level": {"over_the_film's_valence_edge_eV": 4.9, "share_on_the_guest": 0.32}, "film's_strain_energy_eV": 0.45, "atoms_within_3.6_Å_of_the_guest_xyz": "O 0.75 2.02 0.10; F 1.15 -1.77 0.57; F -1.50 0.95 -1.29; O 0.03 -0.38 2.30; O 2.56 0.29 -0.71; Si 0.31 -1.93 1.93; Si 2.31 1.57 0.24; O 0.12 -1.97 -2.44; O -1.07 -2.65 1.55; Si -1.15 0.33 3.23; Si -1.54 1.19 -2.89; Si -0.04 3.48 0.26; O -2.51 0.07 2.43; O 2.73 1.29 1.76; O -0.29 0.37 -3.47"}, "hops": [{"top_eV": 0.12, "top_is": "the highest point of a pull or a band, as no saddle converged", "neighbours_at_the_top_Å": "O 1.98, O 2.04, O 2.45", "next_site_eV": 0.05, "neighbours_there_Å": "O 2.13, O 2.16, O 2.23, O 2.24", "guest_moves_Å": 0.9, "film's_largest_move_Å": 0.2}, {"top_eV": 0.24, "neighbours_at_the_top_Å": "O 1.92, O 1.99, O 2.47", "next_site_eV": 0.08, "neighbours_there_Å": "O 2.02, O 2.15, O 2.29", "guest_moves_Å": 2.1, "film's_largest_move_Å": 0.4, "lesser_sites_passed": 1}, {"top_eV": 0.53, "neighbours_at_the_top_Å": "O 2.19, F 2.24, O 2.32, O 2.50", "next_site_eV": 0.42, "neighbours_there_Å": "O 2.08, O 2.12, O 2.17, F 2.45", "guest_moves_Å": 2.1, "film's_largest_move_Å": 0.8, "lesser_sites_passed": 1}, {"top_eV": 0.52, "neighbours_at_the_top_Å": "O 1.99, O 1.99, O 2.54", "next_site_eV": 0.22, "neighbours_there_Å": "O 1.95, O 2.03, F 2.10", "guest_moves_Å": 2.9, "film's_largest_move_Å": 0.9, "lesser_sites_passed": 1}, {"top_eV": 0.54, "neighbours_at_the_top_Å": "O 2.16, F 2.18, F 2.19, O 2.33", "next_site_eV": 0.4, "neighbours_there_Å": "F 2.14, O 2.21, O 2.23, O 2.28", "guest_moves_Å": 3.1, "film's_largest_move_Å": 0.3, "lesser_sites_passed": 5}, {"top_eV": 0.53, "neighbours_at_the_top_Å": "F 2.05, O 2.05, O 2.30, O 2.50", "next_site_eV": 0.03, "neighbours_there_Å": "O 2.08, O 2.11, F 2.28, O 2.44", "guest_moves_Å": 3.0, "film's_largest_move_Å": 0.2}], "film's_bonds_changed_at_the_end": "none", "lasting_change_in_the_film_eV": 0.0}}, "cell 3": {"search": "340 pulls and 36 bands met 82 sites and 26 converged saddles, in 10,499 force calls, of which the last 3,765 gained little or nothing.", "barrier_eV": {"r²SCAN": 0.5, "r²SCAN+rVV10": 0.49, "PBEsol": 0.39, "HSE06": 0.52, "DD-PBE0": 0.52}, "r²SCAN": {"lowest_site": {"film's_bonds_changed": "none", "neighbours_Å": "O 2.10, O 2.11, O 2.28, F 2.31", "guest's_Bader_charge_e": 0.87, "cell's_moment_μB": 3.0, "guest's_Hirshfeld_moment_μB": 2.89, "highest_filled_level": {"over_the_film's_valence_edge_eV": 3.53, "share_on_the_guest": 0.89}, "film's_strain_energy_eV": 0.53, "atoms_within_3.6_Å_of_the_guest_xyz": "O 1.19 -1.45 0.94; O -0.58 1.49 -1.38; O 1.22 1.89 0.39; F -2.11 -0.81 0.46; Si 0.32 2.69 -0.69; Si 1.86 -0.66 2.25; O 0.60 -0.04 3.03; Si 1.02 -2.99 0.32; O 2.84 0.56 1.82; O -0.53 -3.36 0.46; O 1.45 -2.88 -1.22; Si -1.15 1.56 -2.94; Si 2.67 2.02 1.17; Si -3.55 -0.12 0.34"}, "highest_top": {"distance_from_the_lowest_site_Å": 2.4, "film's_bonds_changed_since_then": "none", "neighbours_Å": "O 1.96, O 2.10, O 2.27", "guest's_Bader_charge_e": 0.86, "cell's_moment_μB": 3.0, "guest's_Hirshfeld_moment_μB": 2.88, "highest_filled_level": {"over_the_film's_valence_edge_eV": 3.28, "share_on_the_guest": 0.85}, "film's_strain_energy_eV": 0.73, "atoms_within_3.6_Å_of_the_guest_xyz": "O -1.84 -0.45 0.53; O 1.08 -0.08 -1.80; O 0.97 2.00 -0.45; Si 2.10 1.04 -1.15; O 0.41 0.24 2.56; O 2.86 0.32 0.06; F -0.83 -2.77 0.22; Si -2.17 -1.98 -0.01; Si -2.71 0.86 1.09; O -2.48 2.13 0.12; Si -0.53 1.55 2.84; O -0.07 2.76 1.89; Si 0.93 3.18 0.69; Si 0.49 -0.08 -3.36; O -2.08 1.18 2.53; O -2.54 -1.96 -1.55; O -0.91 0.71 -3.40"}, "hops": [{"top_eV": 0.32, "neighbours_at_the_top_Å": "F 2.23, O 2.29, O 2.35, O 2.36, O 2.57", "next_site_eV": 0.21, "neighbours_there_Å": "O 2.18, O 2.25, O 2.40, O 2.41, F 2.44, Si 2.64", "guest_moves_Å": 1.9, "film's_largest_move_Å": 0.2}, {"top_eV": 0.5, "neighbours_at_the_top_Å": "O 1.96, O 2.10, O 2.27", "next_site_eV": 0.25, "neighbours_there_Å": "O 2.09, O 2.20, O 2.27, O 2.27, O 2.32", "guest_moves_Å": 2.6, "film's_largest_move_Å": 0.2}, {"top_eV": 0.32, "top_is": "a site with next to no barrier beside it", "neighbours_at_the_top_Å": "O 2.16, O 2.17, O 2.21, O 2.23, O 2.47, O 2.50", "next_site_eV": 0.19, "neighbours_there_Å": "O 2.02, O 2.11, O 2.23, O 2.37", "guest_moves_Å": 0.9, "film's_largest_move_Å": 0.5, "lesser_sites_passed": 1}, {"top_eV": 0.27, "top_is": "the highest point of a pull or a band, as no saddle converged", "neighbours_at_the_top_Å": "O 1.98, O 2.00, O 2.56", "next_site_eV": 0.12, "neighbours_there_Å": "O 2.01, O 2.12, O 2.14", "guest_moves_Å": 2.1, "film's_largest_move_Å": 0.3, "lesser_sites_passed": 1}, {"top_eV": 0.46, "neighbours_at_the_top_Å": "O 2.11, O 2.18, O 2.21, O 2.38, O 2.45", "next_site_eV": 0.29, "neighbours_there_Å": "F 2.05, O 2.10, F 2.15, O 2.17", "guest_moves_Å": 4.2, "film's_largest_move_Å": 0.6, "lesser_sites_passed": 2}, {"top_eV": 0.42, "neighbours_at_the_top_Å": "O 2.02, F 2.05, F 2.16", "next_site_eV": 0.24, "neighbours_there_Å": "O 2.16, F 2.19, F 2.23, F 2.26", "guest_moves_Å": 1.7, "film's_largest_move_Å": 0.4}], "film's_bonds_changed_at_the_end": "none", "lasting_change_in_the_film_eV": 0.0}}}, "run_times": ["further relaxations at one charge, in r²SCAN at the searches' cutoff, in our DFT code, 3 runs (113 atoms): 258 to 317 s each on one H100.", "a stretch of the search for hops, in r²SCAN at the searches' cutoff, in our DFT code, 5 runs (113 atoms): 403 to 4,325 s each on one H100.", "single points in r²SCAN, with the search for lower states, in our DFT code, 9 runs (112 to 113 atoms): 152 to 1,302 s each on 8 vCPUs (AMD EPYC 9755).", "single points in r²SCAN, then r²SCAN+rVV10, then PBEsol, with the search for lower states, in our DFT code, 9 runs (113 atoms): 269 to 517 s each on 8 vCPUs (AMD EPYC 9755).", "single points in HSE06, then DD-PBE0, with the search for lower states, in our DFT code, 9 runs (113 atoms): 44 to 82 s each on one H100.", "relaxations of the film with the guest taken out, in r²SCAN at the searches' cutoff, in our DFT code, 3 runs (112 atoms): 165 to 217 s each on 4 vCPUs (AMD EPYC 9755).", "bands that could complete a lower chain, in r²SCAN at the searches' cutoff, in our DFT code (113 atoms): 82 s on one H100."]}